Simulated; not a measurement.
{"series": "Dopants on 11.1% of the Hf sites of HfS₂ (1.7×10²¹ cm⁻³)", "what_changes": "the dopant", "about": "These values are gathered from the members' own records, and the series may have further members that aren't given here. A pair of members is compared in the methods that have both. The methods disagree on it if two put it in opposite orders, each by more than any stated margin, and it's otherwise too close to tell if one is within that margin. Signs are counted likewise. A percentage is null where the mean size is within the margin. Agreement between methods doesn't show that they're right.", "quantities": [{"quantity": "free electrons for each dopant, with holes negative", "methods_and_checks": ["Plane-wave PAW calculations in VASP 6.6.1 (our patched build) of ordered supercells with the undoped lattice, on r²SCAN's structures (with rVV10 in a layered host), with no spin–orbit coupling. Our own script unfolds their bands onto the host's."], "agreement": {"margin": 0.15, "all methods": {"on_each_pair's_order": {"agree": 2, "disagree": 0, "too_close_to_tell": 1}}, "LAK against r²SCAN": {"on_each_pair's_order": {"agree": 2, "disagree": 0, "too_close_to_tell": 1}, "mean_difference": 0.0, "mean_absolute_difference_as_percent_of_the_mean_size": 0.0}, "HSE06 against r²SCAN": {"on_each_pair's_order": {"agree": 0, "disagree": 0, "too_close_to_tell": 1}, "mean_difference": 0.0, "mean_absolute_difference_as_percent_of_the_mean_size": null}, "TASK against r²SCAN": {"on_each_pair's_order": {"agree": 0, "disagree": 0, "too_close_to_tell": 1}, "mean_difference": 0.0, "mean_absolute_difference_as_percent_of_the_mean_size": null}}}, {"quantity": "the gap between the cell's own filled and empty bands, at the undoped lattice, in eV", "methods_and_checks": ["Plane-wave PAW calculations in VASP 6.6.1 (our patched build) of ordered supercells with the undoped lattice, on r²SCAN's structures (with rVV10 in a layered host), with no spin–orbit coupling. Our own script unfolds their bands onto the host's. It's over the k-points that were run, and counts the dopant's own bands. It's negative where they overlap, and isn't given where the carriers are clearly free or a band is partly filled."]}, {"quantity": "the change in the gap between the host's band edges, at the undoped lattice, in eV", "methods_and_checks": ["Plane-wave PAW calculations in VASP 6.6.1 (our patched build) of ordered supercells with the undoped lattice, on r²SCAN's structures (with rVV10 in a layered host), with no spin–orbit coupling. Our own script unfolds their bands onto the host's. None of these functionals has the carriers' dynamical screening, which narrows a real doped crystal's gap, and only the hybrid has part of their exchange. The gap's narrowing by carriers missed our check: for Si in β-Ga₂O₃ and Zn in GaAs, HSE06 gave only about 12% of that inferred from measurements, and the meta-GGAs about 5%. For 11 isovalent dopants in tetrahedral hosts and In₂O₃, HSE06's change of gap, with the lattice free, always had the measured sign, and a median error of 0.02 eV, or 18% (15 to 34% in the meta-GGAs). It missed our check on the differences between one host's dopants. The array's shape matters. For 147 dopants in two shapes of cell, scaled to one concentration, r²SCAN's change of gap differed by a median of 0.012 eV (28% of it), and for one in ten by over 0.04 eV, or more than its own size. The edges are the host's own, at a point 0.17 Å⁻¹ from Γ and at L, and each is the mean of any states that the dopant splits, at one k-point of the cell. Its own states, a split-off one or another valley may lie further into the gap."]}, {"quantity": "the change in the gap once the lattice is free, in eV", "methods_and_checks": ["Plane-wave PAW calculations in VASP 6.6.1 (our patched build) of ordered supercells with the undoped lattice, on r²SCAN's structures (with rVV10 in a layered host), with no spin–orbit coupling. Our own script unfolds their bands onto the host's. None of these functionals has the carriers' dynamical screening, which narrows a real doped crystal's gap, and only the hybrid has part of their exchange. The gap's narrowing by carriers missed our check: for Si in β-Ga₂O₃ and Zn in GaAs, HSE06 gave only about 12% of that inferred from measurements, and the meta-GGAs about 5%. For 11 isovalent dopants in tetrahedral hosts and In₂O₃, HSE06's change of gap, with the lattice free, always had the measured sign, and a median error of 0.02 eV, or 18% (15 to 34% in the meta-GGAs). It missed our check on the differences between one host's dopants. The array's shape matters. For 147 dopants in two shapes of cell, scaled to one concentration, r²SCAN's change of gap differed by a median of 0.012 eV (28% of it), and for one in ten by over 0.04 eV, or more than its own size. The edges are the host's own, at a point 0.17 Å⁻¹ from Γ and at L, and each is the mean of any states that the dopant splits, at one k-point of the cell. Its own states, a split-off one or another valley may lie further into the gap. To that is added the undoped host's change of gap, in r²SCAN+rVV10, under the strain that would free the doped cell."]}, {"quantity": "the lattice's mean linear strain over the dopants' density, in Å³", "methods_and_checks": [{"for": ["V", "Ta", "Re"], "about": "r²SCAN+rVV10 in VASP 6.6.1 (our patched build): the stress of an ordered supercell, relaxed at the undoped lattice, over the host's stiffness. Against measured lattices, for 17 dopants in Si, Ge, diamond, GaAs, GaSb and two oxides, the median error in the strain over the dopants' density was 0.25 Å³, or 9%, with every sign right, which passed our check. In those oxides, Nb's in SrTiO₃ was 1% too large, and Sn's in In₂O₃ 37% too small. It has no layered host."}, {"for": ["Nb"], "about": "r²SCAN+rVV10 in VASP 6.6.1 (our patched build): the stress of an ordered supercell, relaxed at the undoped lattice, over the host's stiffness. Against measured lattices, for 17 dopants in Si, Ge, diamond, GaAs, GaSb and two oxides, the median error in the strain over the dopants' density was 0.25 Å³, or 9%, with every sign right, which passed our check. In those oxides, Nb's in SrTiO₃ was 1% too large, and Sn's in In₂O₃ 37% too small. It has no layered host. "}]}, {"quantity": "the strain across c over the dopants' density, in Å³", "methods_and_checks": [{"for": ["V", "Ta", "Re"], "about": "r²SCAN+rVV10 in VASP 6.6.1 (our patched build): the stress of an ordered supercell, relaxed at the undoped lattice, over the host's stiffness. Against measured lattices, for 17 dopants in Si, Ge, diamond, GaAs, GaSb and two oxides, the median error in the strain over the dopants' density was 0.25 Å³, or 9%, with every sign right, which passed our check. In those oxides, Nb's in SrTiO₃ was 1% too large, and Sn's in In₂O₃ 37% too small. It has no layered host."}, {"for": ["Nb"], "about": "r²SCAN+rVV10 in VASP 6.6.1 (our patched build): the stress of an ordered supercell, relaxed at the undoped lattice, over the host's stiffness. Against measured lattices, for 17 dopants in Si, Ge, diamond, GaAs, GaSb and two oxides, the median error in the strain over the dopants' density was 0.25 Å³, or 9%, with every sign right, which passed our check. In those oxides, Nb's in SrTiO₃ was 1% too large, and Sn's in In₂O₃ 37% too small. It has no layered host. "}]}, {"quantity": "the strain along c over the dopants' density, in Å³"}]}